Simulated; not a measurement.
{"formula": "Sc5PtIn4", "space_group": "P4/mmm", "property": "magnetic ground state among collinear orders", "method": {"name": "r²SCAN", "program": "dft", "known_error": "On metals with no moment on V to Ni or in an f shell in our tests, it told rightly whether a magnet has a net moment or is an antiferromagnet in 4 of 7, gave moments to 7 of 18 that have no magnetic order, and made weak magnets' moments several times too large. Its competing phases and elements may have used any of our builds. Put on one zero, their energies agreed within 0.13 meV per atom in nine of ten, but about one magnetic run in fifty ended in another state."}, "notes": ["The moments are spins alone, and a site's is that within a sphere whose radius is about 0.4 of its atom's shortest bond.", "A label such as Sc1 counts that element's sites, in the structure's order.", "The values with spin–orbit coupling rest on a further run, with no atom moved and the spins started along c. All the others leave it out.", "The polarisation is averaged over about 0.1 eV.", "r²SCAN can give a metal moments that are too large, or that the real one lacks, and can choose the wrong order."], "caution": "Some of these results are doubtful; see the notes after them.", "values": {"magnetic_order": "ferrimagnetic", "kind_of_order_is_decided_in_this_method": false, "net_moment_μB_per_formula_unit": 0.34, "magnetisation_T": 0.019, "site_moments_μB": {"Sc1": -0.38, "Sc2": 0.37, "Sc3": -0.05}, "spin_polarisation_at_fermi_level_percent": 3, "with_spin_orbit": {"sizes_of_spin_moments_μB": {"Sc": {"from": 0.06, "to": 0.41}}, "net_spin_moment_μB_per_formula_unit": 0.25}, "without_it_on_the_same_k_points": {"sizes_of_spin_moments_μB": {"Sc": {"from": 0.07, "to": 0.41}}, "net_spin_moment_μB_per_formula_unit": 0.22}, "list_of_orders": [{"order": "spins opposed in none of the Sc1–Sc1 pairs at 3.24 Å, all of the Sc1–Sc2 pairs at 4.30 Å and all of the Sc2–Sc2 pairs at 11.89 Å", "energy_meV_per_magnetic_atom": -5.6}, {"order": "the ground state's order (spins opposed in none of the Sc1–Sc1 pairs at 3.24 Å, all of the Sc1–Sc2 pairs at 4.30 Å and none of the Sc2–Sc2 pairs at 11.89 Å)", "energy_meV_per_magnetic_atom": -4.3}, {"order": "spins opposed in none of the Sc1–Sc1 pairs at 3.24 Å, half of the Sc1–Sc2 pairs at 4.30 Å and all of the Sc2–Sc2 pairs at 11.89 Å", "energy_meV_per_magnetic_atom": -1.6}, {"order": "parallel spins", "energy_meV_per_magnetic_atom": 0}]}, "structure": {"cell": {"a": 3.239, "c": 20.501}, "sites": [["Sc", "1a", 0, 0, 0], ["Sc", "2g", 0, 0, 0.21], ["Sc", "2g", 0, 0, 0.4202], ["Pt", "1d", 0.5, 0.5, 0.5], ["In", "2h", 0.5, 0.5, 0.1049], ["In", "2h", 0.5, 0.5, 0.3138]], "relaxed_in": "r²SCAN", "starting_structure": "a calculated one from the Alexandria database"}, "ground_state": {"method": "r²SCAN", "program": "dft", "energy_above_hull_meV_per_atom": 35}, "notes_on_the_results": {"notes": ["By their coarse meshes of k-points, the list's energies can be several meV off.", "The magnetic order is undecided, since the lowest states are too close to rank with confidence. One of them has opposed spins and no net moment, and the values are for another. Spins are parallel out to 3.24 Å, and opposed in all of the Sc1–Sc2 pairs at 4.30 Å and in none of the Sc1–Sc1 pairs at 4.58 Å.", "This is the lowest state found from 15 collinear starts. The list's distances and energies, per magnetic atom, are from rougher runs with fewer k-points, on the structure relaxed from parallel spins. With the full k-points, and relaxed only where that promised a gain, this state lies 4.3 meV per magnetic atom below parallel spins. Relaxing this order promised next to no gain, so its structure is the one to which the parallel start relaxed. The order that is lowest in the list ends 0.4 meV per magnetic atom above this one. The list leaves out further states, from −0.5 up. The atoms that count as magnetic here are 3/5 of the Sc.", "Its states at the Fermi level have no value with spin–orbit coupling, since the ground state and the further runs with it and without it don't all have the same net moment, which may or may not be the coupling's doing."]}}